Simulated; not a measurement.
{"formula": "MgAg9Al2", "space_group": "P4/mmm", "property": "relaxed structure and formation energy", "method": {"name": "r²SCAN", "program": "dft", "known_error": "On alloys and other crystals with few anions or none in our tests, it missed measured formation enthalpies by 0.05 eV per atom and volumes by 1.5% on average. Its competing phases and elements may have used any of our builds. Put on one zero, their energies agreed within 0.13 meV per atom in nine of ten, but about one magnetic run in fifty ended in another state."}, "notes": ["A learned potential took the relaxation's first steps, and DFT finished it. No distortion of lower symmetry was looked for, except any that an order of spins or orbitals brings, so the crystal may be unstable against one.", "The hull is built from a list of measured and predicted phases of these elements, in the same method. Most of those were relaxed by a learned potential and then loosely by DFT, which in a few left the potential's cell as it was.", "In our tests the cohesive energies of 22 transition metals missed by 0.4 eV per atom on average, and a compound carries its elements' errors in proportion.", "The states at the Fermi level are averaged over about 0.1 eV.", "A label such as Ag1 counts that element's sites, in the structure's order.", "The formation energy is relative to hcp Mg, fcc Ag and fcc Al.", "Our list of phases has no other structure of this formula, so none was compared."], "structure": {"cell": {"a": 4.092, "c": 12.14}, "sites": [["Mg", "1a", 0, 0, 0], ["Ag", "1c", 0.5, 0.5, 0], ["Ag", "2e", 0, 0.5, 0.5], ["Ag", "2h", 0.5, 0.5, 0.3358], ["Ag", "4i", 0, 0.5, 0.1716], ["Al", "2g", 0, 0, 0.3356]], "relaxed_in": "r²SCAN", "before_relaxation": {"source": "a calculated one from the Alexandria database", "space_group": "P4/mmm", "cell": {"a": 4.103, "c": 12.443}, "sites": [["Mg", "1a", 0, 0, 0], ["Ag", "1c", 0.5, 0.5, 0], ["Ag", "2e", 0, 0.5, 0.5], ["Ag", "2h", 0.5, 0.5, 0.3363], ["Ag", "4i", 0, 0.5, 0.171], ["Al", "2g", 0, 0, 0.3353]]}}, "values": {"formation_energy_eV_per_atom": -0.056, "energy_above_hull_meV_per_atom": 33, "cohesive_energy_eV_per_atom": 2.95, "band_gap_eV": 0.0, "states_at_fermi_level_per_eV_per_atom": 0.27, "unenhanced_sommerfeld_coefficient_mJ_per_K2_per_mol_of_atoms": 0.63, "density_g_per_cm3": 8.57, "volume_Å3_per_atom": 16.94, "magnetic_order": "none", "dimensions_of_bonding": 3, "is_polar": false, "nearest_neighbours_Å": {"Ag–Al": 2.85, "Ag–Ag": 2.86, "Mg–Ag": 2.89}, "neighbours": {"Mg": "12 Ag (4 at 2.89 and 8 at 2.92 Å) [cuboctahedron]", "Ag1": "4 Mg at 2.89 Å and 8 Ag at 2.92 Å [cuboctahedron]", "Ag2": "8 Ag (4 at 2.86 and 4 at 2.89 Å) and 4 Al at 2.86 Å [cuboctahedron]", "Ag3": "8 Ag at 2.86 Å and 4 Al at 2.89 Å [cuboctahedron]", "Ag4": "2 Al at 2.85 Å, 8 Ag (2 at 2.86, 4 at 2.89 and 2 at 2.92 Å) and 2 Mg at 2.92 Å [cuboctahedron]", "Al": "12 Ag (4 at 2.85, 4 at 2.86 and 4 at 2.89 Å) [cuboctahedron]"}, "shortest_distances_of_other_pairs_Å": {"Al–Al": 3.99}, "lowest_mixture_of_other_formulas": [{"formula": "Ag4Al", "space_group": "P2_13", "share_of_atoms": 0.625, "formation_energy_eV_per_atom": -0.062, "structure_is_by_analogy": true}, {"formula": "Mg2Ag6Al", "space_group": "P4_2/mnm", "share_of_atoms": 0.375, "formation_energy_eV_per_atom": -0.132, "structure_is_from": "Alexandria"}], "energy_above_that_mixture_meV_per_atom": 33}, "notes_on_the_results": {"notes": ["The relaxed crystal is itself among the listed phases, one from Alexandria.", "No lower state came from starting with parallel or opposed spins."]}, "run_times": {"relaxation_and_ground_state": ["The learned potential PET-MAD, first guess at the structure, which DFT may not use (12 atoms): 12 s on 4 vCPUs (AMD EPYC).", "r²SCAN single point, 7 runs (12 atoms): from 8 s (144 k-points, light settings) to 22 s (144 k-points, spin-polarised, light settings) on 4 vCPUs (Intel Xeon), summing to 1.9 min.", "r²SCAN single point, 4 runs (24 atoms, 72 k-points, spin-polarised, light settings): 11 to 23 s each on 16 vCPUs, summing to 67 s.", "r²SCAN relaxation, 2 runs (12 atoms): 10 s (243 k-points, 6 steps) and 19 s (432 k-points, 5 steps) on 16 vCPUs (Intel Xeon).", "r²SCAN single point with band energies (12 atoms, 256 k-points, bands at 130 k-points): 7 s on 16 vCPUs (AMD EPYC).", "Together these used 36 vCPU-minutes."]}}